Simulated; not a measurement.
{"formula": "CaNiAl4", "space_group": "Pmma", "property": "electric field gradients and quadrupole couplings", "method": {"name": "r²SCAN", "program": "our DFT code", "known_error": "In our tests on 74 crystals, 83 quadrupole couplings of various elements lay typically 10% from the measured ones, and within 25% four times in five, though small ones can be far off."}, "notes": ["The gradients are for atoms at rest. Vzz is the tensor's principal value of largest size. A coupling is the size of eQVzz/h, for the isotope's tabulated quadrupole moment Q (Stone, IAEA, INDC(NDS)-0833, 2021). A site's number counts its element's sites in the structure's order.", "The gradient at Ni is less sure than the known error says. In our repeats of gradients over 0.3 × 10²¹ V/m² that passed our other checks, our DFT code's and VASP's sizes differed by over a quarter at 17 of 48 sites of Ni and 12 of 44 of Ir, against 4% of all others."], "caution": "Some of these results are doubtful; see the notes after them.", "values": {"sites": {"Ca": {"Vzz_1e21_V_per_m2": 1.95, "asymmetry": 0.71, "isotope": "43Ca", "quadrupole_coupling_size_MHz": 1.92, "highest_NQR_line_MHz": 0.39}, "Ni": {"Vzz_1e21_V_per_m2": 1.48, "asymmetry": 0.7, "isotope": "61Ni", "quadrupole_coupling_size_MHz": 5.79, "highest_NQR_line_MHz": 3.12}, "Al1": {"Vzz_1e21_V_per_m2": -4.18, "asymmetry": 0.17, "Vzz_axis": "towards a neighbouring Ni", "isotope": "27Al", "quadrupole_coupling_size_MHz": 14.8, "highest_NQR_line_MHz": 4.42}, "Al2": {"Vzz_1e21_V_per_m2": 0.88, "asymmetry": 0.08, "Vzz_axis": "along a", "isotope": "27Al", "quadrupole_coupling_size_MHz": 3.12, "highest_NQR_line_MHz": 0.934}, "Al3": {"Vzz_1e21_V_per_m2": 1.09, "asymmetry": 0.58, "Vzz_axis": "at 86° to its shortest bond (to Ni)", "isotope": "27Al", "quadrupole_coupling_size_MHz": 3.85, "highest_NQR_line_MHz": 1.09}}}, "structure": {"cell": {"a": 7.652, "b": 3.969, "c": 6.885}, "sites": [["Ca", "2e", 0.25, 0, 0.3924], ["Ni", "2e", 0.25, 0, 0.8162], ["Al", "2a", 0, 0, 0], ["Al", "2f", 0.25, 0.5, 0.0507], ["Al", "4j", 0.0679, 0.5, 0.7051]], "relaxed_in": "r²SCAN", "starting_structure": "a calculated one from the Alexandria database"}, "ground_state": {"method": "r²SCAN", "program": "our DFT code", "energy_above_hull_meV_per_atom": 4, "magnetic_order": "none"}, "notes_on_the_results": {"notes": ["By Löwdin's projections, Al1's p orbital along the axis of Vzz holds 0.86 electrons, and the two across it 0.69 each on average; Al2's p orbital along the axis of Vzz holds 0.71 electrons, and the two across it 0.80 each on average; Al3's p orbital along the axis of Vzz holds 0.73 electrons, and the two across it 0.80 each on average. These counts move charge from anions to cations, so they compare only between sites with like neighbours, and to about 0.03 electron. In our tests an imbalance of under 0.2 electron followed the gradient poorly.", "At Ca and Ni, a coarser mesh of k-points may change the gradient by up to a quarter, or by 0.04 × 10²¹ V/m² where it is small."]}, "run_times": {"this_property": ["Our DFT code, r²SCAN single point with electric field gradients, 2 runs (12 atoms): 7 s (450 k-points) and 12 s (896 k-points) on 16 vCPUs (AMD EPYC).", "Our DFT code, r²SCAN single point (12 atoms, 450 k-points): 9 s on 16 vCPUs (AMD EPYC).", "Together these used 7.5 vCPU-minutes."]}}